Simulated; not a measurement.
{"formula": "BiNi2Te2", "space_group": "R-3m", "property": "orbital make-up of the electronic states", "method": {"name": "r²SCAN+rVV10, with Löwdin's projections of the states", "program": "our DFT code", "known_error": "In our tests on 61 crystals, our DFT code and VASP agreed within 0.05 eV on a centre and 1 point on a share nine times in ten, but another choice of orbitals often changes a share by 10 to 60% of itself, and typically moves a centre by 0.1 eV, or by 0.3 for an early metal's d and 0.7 for a metal's p."}, "notes": ["Our DFT code projects the states on free atoms' orbitals, made orthogonal by Löwdin's method, and our own script averages over energy, so counts and shares are approximate.", "A shell's centre is the mean energy of the middle 80% of its filled states, over all its element's atoms, and its marks are the means around their 10% and 90% points. Its count includes its share of the bonds, so a formally empty shell has one too.", "Energies are from the Fermi level, and states are counted down to −12 eV, or −17 for Bi 6s, Bi 6p, Te 5s and Te 5p. A shell may have gaps between its marks, so its centre is a mean and needn't be a level. Weight in a distant band can pull a mark far out, and the centre too.", "Densities of states are of both spins, and are converged to about 5%, except beside narrow peaks and in dips. Those at the Fermi level are averaged over about 0.1 eV, so beside a steep edge they take in its tail.", "The rest of the states lies in shells that aren't named, such as most elements' outer s, or in no orbital, as between the atoms. Most metals' empty p shells aren't projected on, so their neighbours' counts and shares take in part of that weight.", "These states are calculated without spin–orbit coupling, which would split Bi 6p and Te 5p."], "caution": "The crystal's structure or ground state is in some doubt; see the notes after the results.", "structure": {"cell": {"a": 3.86, "c": 25.459}, "sites": [["Bi", "3a", 0, 0, 0], ["Ni", "6c", 0, 0, 0.4012], ["Te", "6c", 0, 0, 0.2229]], "relaxed_in": "r²SCAN+rVV10", "starting_structure": "a calculated one from the Alexandria database"}, "values": {"filled_shells": {"Bi 6s": {"electrons_per_atom": 1.9, "centre_eV": -10.93, "lower_mark_eV": -12.6, "upper_mark_eV": -6.2}, "Bi 6p": {"electrons_per_atom": 3.3, "centre_eV": -3.21, "lower_mark_eV": -6.4, "upper_mark_eV": -0.8}, "Ni 3d": {"electrons_per_atom": 8.9, "centre_eV": -1.93, "lower_mark_eV": -3.4, "upper_mark_eV": -0.8}, "Te 5s": {"electrons_per_atom": 1.9, "centre_eV": -11.68, "lower_mark_eV": -12.8, "upper_mark_eV": -7.4}, "Te 5p": {"electrons_per_atom": 4.2, "centre_eV": -3.46, "lower_mark_eV": -5.5, "upper_mark_eV": -0.7}}, "states_at_the_fermi_level_per_eV_per_atom": 0.7, "mean_states_per_eV_per_atom_in_ranges_from_the_fermi_level": {"−1.5 to 0 eV": 1.01, "−0.3 to 0 eV": 0.73, "0 to 0.3 eV": 0.67, "0 to 1.5 eV": 0.48}, "shares_at_the_fermi_level_percent": {"Ni 3d": 41, "Te 5p": 40, "Bi 6p": 11, "Te 5s": 1, "Bi 6s": 1, "the rest": 6}, "states_at_the_fermi_level_per_eV_per_atom_of_its_element": {"Bi 6s": 0.028, "Bi 6p": 0.4, "Ni 3d": 0.71, "Te 5s": 0.024, "Te 5p": 0.69}}, "ground_state": {"method": "r²SCAN+rVV10", "program": "our DFT code", "energy_above_hull_meV_per_atom": 117, "magnetic_order": "none"}, "notes_on_the_results": {"notes": ["Within 1.5 eV of the Fermi level the density of states, per eV and atom and averaged over about 0.1 eV, is highest (2.44) at the lower end of that range. Within 1.5 eV of the Fermi level it is lowest (0.29) at the upper end of that range.", "The remaining notes are on the crystal's structure and ground state.", "Another structure of this formula, one built by analogy with a form of Ni₂SbTe₂, in space group P6_3/mmc, lies 108 meV per atom below the crystal."]}, "run_times": {"this_property": ["Our DFT code, r²SCAN+rVV10 single point with density of states (5 atoms, 11×11×11 k-mesh, 20×20×20 k-mesh for the density of states): 22 s on 16 vCPUs (Intel Xeon)."]}}